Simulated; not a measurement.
{"material": "amorphous Hf₅₆Ta₄₄ oxide", "family": "amorphous high-κ oxides", "design": {"base": "Ta", "second": "Hf", "second_percent": 56, "third": null, "third_percent": 0, "fourth": null, "fourth_percent": 0, "nitrogen": 0}, "nominal_atomic_percent": {"Hf": 17.39, "O": 68.94, "Ta": 13.66}, "method": "The learned potential PET-MAD-S 1.6 cooled 6 melts of about 102 atoms (starting temperature 4400 to 4500 K) at 96 to 99 K/ps, with its pressure corrected to DFT's, to 45% of their starting temperature, and then to 300 K in a few ps. r²SCAN+rVV10 then relaxed each glass's atoms and volume at 0 K. Springs kept the hot anions from pairing. So fast a quench leaves more disorder than a real glass has, and the composition may really crystallise or unmix. VASP then calculated the cells in r²SCAN+rVV10 at one k-point, without spin. A cell counts as relaxed if no force is over 0.15 eV/Å. A learned potential proposes how the ions follow a strain or a field, and directions in which it slides are pinned. That can leave one cell's modulus a fifth too high. The moduli are Voigt's averages, an upper bound. Neighbours are counted within 1.32 times the cation's usual distance to its three nearest anions, and their means are over the cations. The mean bond length averages each kind of bond's median. The formation energy is from the elements' crystals and molecules, whose runs had their own cutoff and k-meshes, with no correction. The electrons' responses are plain r²SCAN's. The spectrum is of independent electrons on a finer mesh, with the empty bands raised by HSE06's shift. Tauc's line is fitted where α is 30,000 to 200,000 per cm, and no gap is given where it ends well below the cells' lowest transitions. The index is at 633 nm, from ε∞ in a finite field, with that spectrum's dispersion.", "check_against_measurements": {"summary": "Against measurements on dense films and bulk glasses of oxides and oxynitrides, this method's mean error, and its root-mean-square error in a change, were: density 1% low and 5% (45 cases); Young's modulus 18% low and 21% (29 cases); index 1% high and 3% (34 cases); dielectric constant κ 3% low and 37% (76 cases); Tauc gap 13% low and 23% (31 cases, and 1 with no value). Over amorphous materials of all sorts, they were 1% high and 2% for 50 bond lengths, and 1% high and 13% for 53 coordination numbers. No formation energy or thermal conductivity was compared.", "properties": {"density": {"bar": "met", "least_change_taken_as_resolved": "12%"}, "Young's modulus": {"bar": "missed, with an error in a change of 21% (23% among films), against a bar of 11% and 64% for predicting no change", "least_change_taken_as_resolved": "26%"}, "refractive index": {"bar": "missed, with an error in a change of 4.1% among films, against a bar of 3.5% and 19% for predicting no change", "least_change_taken_as_resolved": "7%"}, "dielectric constant κ": {"bar": "missed, with an error in a change of 37% (45% among films), against a bar of 15% and 90% for predicting no change", "least_change_taken_as_resolved": "57%"}, "Tauc gap": {"bar": "missed, with an error in a change of 23%, against a bar of 9% and 39% for predicting no change", "least_change_taken_as_resolved": "26%"}, "mean bond length": {"bar": "missed, with an error in a change of 2.7% among films, against a bar of 2% and 22% for predicting no change", "least_change_taken_as_resolved": "4%"}, "mean coordination number": {"bar": "missed, with an error in a change of 13% (15% among films), against a bar of 10% and 69% for predicting no change", "least_change_taken_as_resolved": "17%"}}}, "density_g_per_cm3": {"mean": 8.395, "standard_error": 0.087, "cells": 6}, "youngs_modulus_gpa": {"mean": 108.473, "standard_error": 6.994, "cells": 6}, "refractive_index": {"mean": 2.065, "standard_error": 0.016, "cells": 4}, "static_dielectric_constant": {"mean": 17.756, "standard_error": 0.973, "cells": 4}, "tauc_gap_ev": {"mean": 5.021, "standard_error": 0.033, "cells": 4}, "mean_coordination": {"mean": 5.984, "standard_error": 0.057, "cells": 6}, "mean_bond_length_angstrom": {"mean": 2.043, "standard_error": 0.006, "cells": 6}, "formation_energy_ev_per_atom": {"mean": -3.381, "standard_error": 0.002, "cells": 6}, "reuss_lower_bound_on_youngs_modulus_gpa": 90.179, "neighbours": {"Hf": {"O": {"number": 6.206, "median_distance_angstrom": 2.099}}, "O": {"Hf": {"number": 1.566, "median_distance_angstrom": 2.099}, "Ta": {"number": 1.13, "median_distance_angstrom": 1.966}}, "Ta": {"O": {"number": 5.702, "median_distance_angstrom": 1.966}}}, "spectrum": {"note": "Near and below the gap it includes the defect states that so fast a quench leaves.", "photon_energy_ev": [4.0, 4.5, 5.0, 5.5, 6.0, 6.5, 7.0, 7.5, 8.0], "epsilon_2": [0.0, 0.0, 0.017, 0.459, 1.732, 3.45, 4.63, 5.149, 5.158]}, "notes_on_the_results": {"remarks": ["HSE06's highest filled and lowest empty levels at Γ, which may be a defect's, lie 4.91, 5.15, 4.98, 4.89 eV apart in the cells. It puts the six levels on each side of the gap 1.08 eV further apart, on average, than r²SCAN does.", "Tauc's line is fitted to the cells' mean r²SCAN spectrum of independent electrons, raised by that much, where α is 30,000 to 200,000 cm⁻¹. α first reaches 10,000 cm⁻¹ at 5.20 eV and 100,000 cm⁻¹ at 5.75 eV.", "The cells' own indices are 2.093, 2.031, 2.093, 2.043, and those cells' mean density is 8.339 g/cm³."]}, "run_times": ["melt and quench on the learned potential PET-MAD-S 1.6, 5 runs (100 to 103 atoms): 4,018 to 9,391 s each on 4 vCPUs (AMD EPYC, Intel Xeon).", "r²SCAN+rVV10 relaxation in VASP, 6 runs (100 to 103 atoms): 457 to 1,169 s each on 16 vCPUs (AMD EPYC, Intel Xeon).", "r²SCAN response to a field in VASP, 4 runs (100 to 103 atoms): 1,291 to 4,240 s each on 16 vCPUs (AMD EPYC, Intel Xeon).", "r²SCAN+rVV10 force constants in VASP, 4 runs (100 to 103 atoms): 570 to 1,103 s each on 16 vCPUs (AMD EPYC, Intel Xeon).", "r²SCAN+rVV10 elastic constants in VASP, 6 runs (100 to 103 atoms): 937 to 2,119 s each on 16 vCPUs (AMD EPYC, Intel Xeon).", "HSE06 levels in VASP, 4 runs (100 to 103 atoms): 231 to 431 s each on 16 vCPUs (AMD EPYC, Intel Xeon).", "r²SCAN optical spectrum in VASP, 4 runs (100 to 103 atoms): 544 to 1,282 s each on 16 vCPUs (AMD EPYC, Intel Xeon).", "melt and quench on the learned potential PET-MAD-S 1.6 (with VASP's single points, to correct its pressure) (103 atoms): 4,608 s on 4 vCPUs (Intel Xeon)."]}